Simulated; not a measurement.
{"title": "HCl turning NH₂ into NH₃, with H₂O as the proton's relay, on GaN(10-10), with one NH₂ on each top Ga and one H on each top N", "sort": "an anion's removal by an acid", "process": "chemical etching, by neutral molecules or atoms in a vacuum, with no ions, light or solvent", "equation": "*Ga + *NH₂ + HCl(g) + H₂O(g) → *Ga–Cl + H₂O(g) + NH₃(g)", "notation": "A star marks an atom that is bound to the rest of the solid, a dot a dangling bond, and (g) one molecule or atom in the gas.", "surface": "GaN(10-10), with one NH₂ on each top Ga and one H on each top N.", "molecules": ["HCl, hydrogen chloride", "H₂O, water"], "series": [{"series": "A molecule parts over two of the surface's atoms (the proton's relay: H₂O; the surface: GaN(10-10), with one NH₂ on each top Ga and one H on each top N; the atoms to which its halves are drawn: Ga and NH₂)", "what_changes": "the etchant", "here": "HCl"}, {"series": "A molecule parts over two of the surface's atoms (the etchant: HCl; the surface: GaN(10-10), with one NH₂ on each top Ga and one H on each top N; the atoms to which its halves are drawn: Ga and NH₂)", "what_changes": "the proton's relay", "here": "H₂O"}, {"series": "A molecule parts over two of the surface's atoms (the etchant: HCl; the proton's relay: H₂O; the atoms to which its halves are drawn: a cation and NH₂)", "what_changes": "the surface and its site", "here": "GaN(10-10), with one NH₂ on each top Ga and one H on each top N; Ga and NH₂"}], "method": {"slab": "The slab was cut from the bulk crystal, with 4 bilayers and the same ending on its back. That and the lowest 2 bilayers are held. The best arrangements from annealing with the learned potential PET-MAD-S were at most 0.01 eV lower in DFT. For this record DFT relaxed all but the 72 held atoms of the slab's 144 (Ga₄₈N₆₀H₃₆), in a periodic cell of 10.85 by 10.35 Å at 118° (0.99 nm²) that is 30 Å high. The cell's sides and the held atoms' places were set beforehand, with our DFT code, another plane-wave PAW code.", "dft": "Plane-wave PAW DFT in VASP 6.6.1, with a cutoff of 500 eV, the Γ point alone, Gaussian smearing of 0.01 eV and a dipole correction. Each gas is one molecule in a box, at the same cutoff. The PAW datasets are VASP's Cl_h, Ga_d, H_GW, N_GW_new and O_GW_new, whose projectors are applied in real space on slabs. Structures were converged on r²SCAN+rVV10's own forces, to 0.03 eV/Å unless a doubt says otherwise, by our optimiser, in which a learned potential only chooses the next point. Each energy is then a single point from a fresh start, with its total moment held at a whole number. Where a closed shell on a slab had orbitals that polarise easily, or a narrow gap, a start with opposed moments was tried too, and a triplet if that won, if the gap was narrow or, in r²SCAN+rVV10, if one atom had filled and empty levels close together. A molecule with a small gap was tried at other total moments. Other methods began from r²SCAN+rVV10's moments, and on a slab kept an open shell's total. The lowest state is given, and that search can miss a lower one. The values in HSE06-D3(BJ), rev-vdW-DF2 and RPBE are such single points on r²SCAN+rVV10's structures, and not those methods' own minima or saddles. RPBE has no dispersion term, so can put a state that dispersion binds, as it does a large adsorbed molecule, far too high. Short launches in RPBE start each run, seed its spins, and print the charges of r²SCAN+rVV10's orbitals, which they then hold still. Their energies and forces, of which VASP can warn, aren't used. HSE06's exact exchange is on VASP's coarser grid (PRECFOCK = Fast), which by an estimate puts about 1% of such cases off by 0.02 to 0.05 eV, or over 10% of a small value.", "search": "Paths were searched with the potential PET-MAD (PET-MAD-S 1.6, learned from r²SCAN without spin), with D3(BJ) added. From 3 choices of reacting atoms it relaxed 128 poses with the bonds half made, tried to climb from 26 of them to saddles, and drove the bonds from 16 other starts, and found 13 paths, repeats included. The choices were of these sorts: over two bonded atoms; over two atoms that aren't bonded. 2 of the lowest paths were then tried in DFT. Each saddle has a negative curvature in DFT, and was followed down on both sides. A lower path, or another reaction altogether, may exist. Any barrier between the gas and the path's start wasn't searched for in DFT. Beside those counts, a second search from 40 new starts, with another learned potential, offered DFT two further paths. The lowest product was also sought by a second search, from new starts. ", "zero_point_terms": "They are harmonic, from the vibrations of 13 atoms at and around the reacting bonds, with all the others held. DFT's are from central differences of 0.03 Å, which soften the turning of an X–H, so that a free H₂'s or HF's reads up to about 200i cm⁻¹. "}, "known_errors": ["This sort of step hasn't been checked against measurements. Where 17 saddles from the same search were set against experiments, mostly for small molecules on silicon and metals, r²SCAN+rVV10's energy from the gas was off by 0.38 eV on average (70% of their mean size), and too low in 16. These checks, and any counts of repeated searches, are from calculations in our DFT code, another code. The quickest 26 of 28 steps that were searched afresh in both codes had the same sort of outcome, though in one a search found only a part of the path. Their r²SCAN+rVV10 barriers and other energies differed by a mean 0.018 eV (under 2%), and by at most 0.05 eV but for two reaction energies (0.13 and 0.28 eV), whose searches probably found different products. The other 2 weren't compared.", "In a random 44 steps with a whole barrier, a harder search from another seed moved that by a mean 0.04 eV (3%), and lowered no highest saddle by over 0.05 eV, but in two it found only a barrier 0.3 or 0.5 eV (5 or 48%) higher. Of eight with a partial or stray path, it lowered one by 1.05 eV (75% of those barriers' mean). Of 11 with no barrier, it gave a saddle in one. ", "Energies are electronic ones, extrapolated to no smearing, with no zero-point, thermal or entropy terms and no spin–orbit coupling. They hold for this slab and coverage, and the slab's size wasn't varied for this case."], "doubts": ["Some of these results are doubtful; see the notes after them."], "reacting_bonds": {"mechanism_searched": "The molecule's Cl goes to Ga. Its H goes to NH₂, which leaves as NH₃. The proton goes by way of H₂O, which takes it and gives up one of its own.", "site_and_mechanism": "over two bonded atoms", "bonds_to_form": ["Ga85–Cl145", "O147–H146", "N97–H148"], "bonds_to_break": ["Cl145–H146", "O147–H148"], "bonds_free_to_break_or_stay": ["N97–Ga85"]}, "outcome": "One saddle was found on the path. The step's largest rise is from the path's start to the products apart. ", "values": [{"quantity": "barrier, for a later part of the step", "definition": "The energy of the saddle less that of the path's start.", "eV": {"r²SCAN+rVV10": 1.02, "HSE06-D3(BJ)": 1.06, "rev-vdW-DF2": 1.0, "RPBE": 1.1}, "agreement": "The slab's 3 methods with dispersion span 0.06 eV, or 6% of r²SCAN+rVV10's value.", "zero_point_term_to_add_eV": {"r²SCAN+rVV10": 0.0}}, {"quantity": "saddle's energy from the gas, for a later part of the step", "definition": "The energy of the saddle less that of the reactants apart. It's negative where the saddle lies below the gas's level.", "eV": {"r²SCAN+rVV10": -1.3, "HSE06-D3(BJ)": -1.23, "rev-vdW-DF2": -1.11, "RPBE": -0.07}, "agreement": "The slab's 3 methods with dispersion agree on the sign, and span 0.19 eV, or 15% of r²SCAN+rVV10's value. RPBE, without dispersion, has the same sign as r²SCAN+rVV10.", "zero_point_term_to_add_eV": {"r²SCAN+rVV10": 0.29}}, {"quantity": "reverse barrier, for a part of the step", "definition": "The energy of the saddle less that of the path's end.", "eV": {"r²SCAN+rVV10": 0.89, "HSE06-D3(BJ)": 0.95, "rev-vdW-DF2": 0.89, "RPBE": 1.18}, "agreement": "The slab's 3 methods with dispersion span 0.06 eV, or 7% of r²SCAN+rVV10's value.", "zero_point_term_to_add_eV": {"r²SCAN+rVV10": 0.07}}, {"quantity": "largest rise", "definition": "Each method's own largest rise from one state to a later one, between the reactants and the products, among the states that it calculated. In r²SCAN+rVV10 it's from the path's start to the products apart.", "eV": {"r²SCAN+rVV10": 1.19, "HSE06-D3(BJ)": 1.1, "rev-vdW-DF2": 1.02, "RPBE": 1.1}, "agreement": "The slab's 3 methods with dispersion span 0.17 eV, or 14% of r²SCAN+rVV10's value.", "zero_point_term_to_add_eV": {"r²SCAN+rVV10": -0.21}}, {"quantity": "adsorption energy", "definition": "The energy of the adsorbed complex less that of the reactants apart. It's negative where the gas binds, before it reacts. Only places near the reacting sites were searched.", "eV": {"r²SCAN+rVV10": -1.12, "HSE06-D3(BJ)": -1.06, "rev-vdW-DF2": -1.01, "RPBE": -0.33}, "agreement": "The slab's 3 methods with dispersion agree on the sign, and span 0.11 eV, or 10% of r²SCAN+rVV10's value. RPBE, without dispersion, has the same sign as r²SCAN+rVV10.", "zero_point_term_to_add_eV": {"r²SCAN+rVV10": 0.1}}, {"quantity": "reaction energy", "definition": "The energy of the products apart less that of the reactants apart. It's negative where the step releases energy. The surface after was relaxed from this path's end, and may not be in its lowest form.", "eV": {"r²SCAN+rVV10": -1.14, "HSE06-D3(BJ)": -1.2, "rev-vdW-DF2": -1.09, "RPBE": -1.06}, "agreement": "The slab's 3 methods with dispersion agree on the sign, and span 0.11 eV, or 10% of r²SCAN+rVV10's value. RPBE, without dispersion, has the same sign as r²SCAN+rVV10.", "zero_point_term_to_add_eV": {"r²SCAN+rVV10": 0.07}}, {"quantity": "reaction energy before anything leaves", "definition": "The energy of the path's end less that of the reactants apart.", "eV": {"r²SCAN+rVV10": -2.19, "HSE06-D3(BJ)": -2.18, "rev-vdW-DF2": -2.0, "RPBE": -1.25}, "agreement": "The slab's 3 methods with dispersion agree on the sign, and span 0.19 eV, or 9% of r²SCAN+rVV10's value. RPBE, without dispersion, has the same sign as r²SCAN+rVV10.", "zero_point_term_to_add_eV": {"r²SCAN+rVV10": 0.21}}, {"quantity": "desorption energy of what leaves", "definition": "The energy of the products apart less that of the path's end. It includes the surface's relaxation afterwards, and no barrier to it was searched for.", "eV": {"r²SCAN+rVV10": 1.05, "HSE06-D3(BJ)": 0.99, "rev-vdW-DF2": 0.91, "RPBE": 0.19}, "agreement": "The slab's 3 methods with dispersion agree on the sign, and span 0.14 eV, or 13% of r²SCAN+rVV10's value. RPBE, without dispersion, has the same sign as r²SCAN+rVV10.", "zero_point_term_to_add_eV": {"r²SCAN+rVV10": -0.14}}], "notes": ["A separate search over sites and conformers found no product of this equation alone that lies more than 0.05 eV below this path's.", "No rate is given, since the barrier or the vibrations that were calculated don't support one."], "states": {"about": "All of these are r²SCAN+rVV10's, unless a key names another method. An atom's number is its place in the cell, and a bonded neighbour is any atom within about 1.3 times the sum of the covalent radii, which at a saddle can be a mere contact. Energies count from the surface before the step, with any arriving gas far away. An imaginary wavenumber is from DFT's curvature along a direction that the optimiser's model gave, so its size is roughly a lower limit. Stiff vibrations are the harmonic ones above 1300 cm⁻¹, of the atoms around the reacting bonds alone. A slab's gap and edges are those of the whole thin slab at its k-points, surface states and underside included, so they aren't the material's own. Where a molecule has no bound empty level, its LUMO is a state of its box. The dipole is the whole cell's, and is positive where its positive end is on top. Bader's charges are from VASP's smooth valence density, in basins that critic2 found, and in tests lay up to 0.23 e from those of our DFT code (about 6% of Si's, and 10% of H's). ", "in_order": [{"state": "the surface before the step", "is": "a minimum", "lengths_Å": {"N97–Ga85": 1.89}, "stiff_vibrations_per_cm": [1574, 3341, 3394, 3513], "bonded_neighbours_Å": {"Ga85": "N97 1.89, N79 1.95, N81 1.96, N91 1.96", "N97": "H98 1.02, H99 1.02, Ga85 1.89"}, "bader_charges_e": {"Ga85": 1.64, "N97": -1.42}, "gap_eV": {"r²SCAN+rVV10": 2.56, "HSE06-D3(BJ)": 3.57}, "band_edges_from_the_vacuum_eV": {"r²SCAN+rVV10": {"highest_filled": -5.09, "lowest_empty": -2.53}, "HSE06-D3(BJ)": {"highest_filled": -5.73, "lowest_empty": -2.15}}, "dipole_e_Å": 0.3}, {"state": "the first arriving gas", "is": "a molecule of HCl", "lengths_Å": {"Cl145–H146": 1.28}, "stiff_vibrations_per_cm": [2979], "bonded_neighbours_Å": {"Cl145": "H146 1.28", "H146": "Cl145 1.28"}, "bader_charges_e": {"Cl145": -0.3, "H146": 0.3}, "homo_lumo_gap_eV": {"r²SCAN+rVV10": 7.79, "HSE06-D3(BJ)": 8.3}}, {"state": "the second arriving gas", "is": "a molecule of H₂O", "lengths_Å": {"O147–H148": 0.96}, "stiff_vibrations_per_cm": [1629, 3778, 3882], "bonded_neighbours_Å": {"O147": "H148 0.96, H149 0.96", "H148": "O147 0.96"}, "bader_charges_e": {"O147": -1.25, "H148": 0.62}, "homo_lumo_gap_eV": {"r²SCAN+rVV10": 7.19, "HSE06-D3(BJ)": 7.95}}, {"state": "the adsorbed complex", "is": "a minimum off the path, the lowest that was found with the gas whole, which may lie at another site", "energy_eV": -1.12, "lengths_Å": {"O147–H146": 1.56, "Cl145–H146": 1.36, "O147–H148": 1.06, "H148–N112": 1.55, "O147–H119": 2.18}, "stiff_vibrations_per_cm": [1557, 1664, 1820, 2210, 3298, 3479, 3563, 3790], "bonded_neighbours_Å": {"N112": "H113 1.02, H114 1.03, Ga90 1.93", "H119": "N95 1.02", "Cl145": "H146 1.36", "H146": "Cl145 1.36", "O147": "H149 0.96, H148 1.06", "H148": "O147 1.06"}, "bader_charges_e": {"N112": -1.41, "H119": 0.47, "Cl145": -0.52, "H146": 0.45, "O147": -1.29, "H148": 0.63, "sum over the atoms from the gas": -0.1}, "gap_eV": {"r²SCAN+rVV10": 2.57, "HSE06-D3(BJ)": 3.59}, "dipole_e_Å": 0.08}, {"state": "the path's start", "is": "a minimum", "energy_eV": -2.33, "lengths_Å": {"Ga85–Cl145": 4.39, "O147–H146": 0.98, "N97–H148": 1.04, "Cl145–H146": 2.26, "O147–H148": 2.99, "N97–Ga85": 1.99}, "bonded_neighbours_Å": {"Ga85": "N81 1.92, N79 1.93, N91 1.93, N97 1.99", "N97": "H98 1.02, H99 1.04, H148 1.04, Ga85 1.99", "Cl145": "none", "H146": "O147 0.98", "O147": "H149 0.97, H146 0.98", "H148": "N97 1.04"}, "bader_charges_e": {"Ga85": 1.65, "N97": -1.38, "Cl145": -0.77, "H146": 0.64, "O147": -1.32, "H148": 0.51, "sum over the atoms from the gas": -0.31}, "gap_eV": {"r²SCAN+rVV10": 2.58, "HSE06-D3(BJ)": 3.59}, "dipole_e_Å": -0.16}, {"state": "the saddle", "is": "a saddle", "energy_eV": -1.3, "lengths_Å": {"Ga85–Cl145": 2.67, "O147–H146": 0.97, "N97–H148": 1.02, "Cl145–H146": 2.38, "O147–H148": 4.42, "N97–Ga85": 2.22}, "angles_deg": {"H146–Cl145–Ga85": 110, "N97–Ga85–Cl145": 69, "Cl145–H146–O147": 151, "H148–O147–H146": 52, "O147–H148–N97": 62, "Ga85–N97–H148": 105}, "bonded_neighbours_Å": {"Ga85": "N79 1.96, N91 1.96, N81 2.00, N97 2.22, Cl145 2.67", "N97": "H148 1.02, H99 1.02, H98 1.02, Ga85 2.22", "Cl145": "Ga85 2.67", "H146": "O147 0.97", "O147": "H146 0.97, H149 0.99", "H148": "N97 1.02"}, "bader_charges_e": {"Ga85": 1.66, "N97": -1.3, "Cl145": -0.72, "H146": 0.62, "O147": -1.32, "H148": 0.46}, "gap_eV": {"r²SCAN+rVV10": 2.55, "HSE06-D3(BJ)": 3.56}, "dipole_e_Å": 0.07}, {"state": "the path's end", "is": "a minimum", "energy_eV": -2.19, "lengths_Å": {"Ga85–Cl145": 2.23, "O147–H146": 0.96, "N97–H148": 1.02, "Cl145–H146": 2.83, "O147–H148": 4.83, "N97–Ga85": 4.47}, "bonded_neighbours_Å": {"Ga85": "N79 1.93, N81 1.93, N91 1.93, Cl145 2.23", "N97": "H99 1.01, H148 1.02, H98 1.02", "Cl145": "Ga85 2.23", "H146": "O147 0.96", "O147": "H146 0.96, H149 1.01", "H148": "N97 1.02"}, "bader_charges_e": {"Ga85": 1.62, "N97": -1.31, "Cl145": -0.65, "H146": 0.62, "O147": -1.33, "H148": 0.43}, "gap_eV": {"r²SCAN+rVV10": 2.58, "HSE06-D3(BJ)": 3.59}, "dipole_e_Å": 0.15}, {"state": "the surface after the step", "is": "a minimum", "lengths_Å": {"Ga85–Cl145": 2.23}, "stiff_vibrations_per_cm": [3327], "bonded_neighbours_Å": {"Ga85": "N79 1.93, N81 1.93, N91 1.93, Cl145 2.23", "Cl145": "Ga85 2.23"}, "bader_charges_e": {"Ga85": 1.62, "Cl145": -0.65}, "gap_eV": {"r²SCAN+rVV10": 2.57, "HSE06-D3(BJ)": 3.58}, "band_edges_from_the_vacuum_eV": {"r²SCAN+rVV10": {"highest_filled": -5.49, "lowest_empty": -2.92}, "HSE06-D3(BJ)": {"highest_filled": -6.15, "lowest_empty": -2.56}}, "dipole_e_Å": 0.09}, {"state": "the first leaving gas", "is": "a molecule of H₂O", "lengths_Å": {"O147–H146": 0.96}, "stiff_vibrations_per_cm": [1632, 3776, 3880], "bonded_neighbours_Å": {"H146": "O147 0.96", "O147": "H149 0.96, H146 0.96"}, "bader_charges_e": {"H146": 0.61, "O147": -1.22}, "homo_lumo_gap_eV": {"r²SCAN+rVV10": 7.2, "HSE06-D3(BJ)": 7.95}}, {"state": "the second leaving gas", "is": "a molecule of NH₃", "lengths_Å": {"N97–H148": 1.01}, "stiff_vibrations_per_cm": [1664, 1665, 3451, 3572, 3576], "bonded_neighbours_Å": {"N97": "H98 1.01, H148 1.01, H99 1.01", "H148": "N97 1.01"}, "bader_charges_e": {"N97": -1.24, "H148": 0.41}, "homo_lumo_gap_eV": {"r²SCAN+rVV10": 6.21, "HSE06-D3(BJ)": 6.75}}]}, "structures": {"about": "Positions in Å of the reacting groups and the atoms that hold them, with the vacuum along +z. The minima and saddles are r²SCAN+rVV10's. The slab is periodic in its plane, so two bonded atoms may be printed a cell apart.", "the path's start": "N79 -3.41 6.26 16.66; N81 -0.61 7.76 16.66; Ga85 -2.31 7.59 17.51; N91 -3.23 9.28 17.47; N97 -2.27 7.16 19.46; H98 -2.33 8.01 20.02; H99 -3.11 6.57 19.66; Cl145 0.22 5.53 20.45; H146 -1.69 4.34 20.53; O147 -2.53 3.91 20.26; H148 -1.43 6.65 19.79; H149 -3.22 4.59 20.34", "the saddle": "N79 -3.41 6.26 16.74; N81 -0.66 7.77 16.74; Ga85 -2.37 7.58 17.74; N91 -3.21 9.33 17.43; N97 -3.50 7.80 19.65; H98 -4.37 8.33 19.62; H99 -3.68 6.88 20.03; Cl145 -1.07 6.44 19.78; H146 -2.18 4.44 20.43; O147 -2.95 3.86 20.39; H148 -2.86 8.28 20.28; H149 -3.69 4.49 20.22", "the path's end": "N79 -3.41 6.26 16.65; N81 -0.61 7.78 16.66; Ga85 -2.31 7.58 17.53; N91 -3.23 9.28 17.48; N97 -5.23 8.18 20.87; H98 -5.82 8.94 20.54; H99 -5.43 8.05 21.86; Cl145 -2.06 7.11 19.69; H146 -2.13 4.52 20.82; O147 -2.71 3.95 20.30; H148 -4.26 8.49 20.81; H149 -3.46 4.56 20.03"}, "notes_on_the_results": {"doubts": ["At the path's start Cl145–H146 and O147–H148 parted already. No saddle was located for that, and one may lie higher.", "Another proposed path, which might be lower, came to nothing in DFT. It reacted in another way first."]}, "run_times": ["search for the step's paths with the learned potential PET-MAD and D3(BJ) (149 atoms): 4,178 s on 16 vCPUs (AMD EPYC).", "starts for a second search with the learned potential PET-MAD and D3(BJ) (149 atoms): 518 s on 8 vCPUs (AMD EPYC).", "searches for saddles and their ends with a learned potential, and not DFT (149 atoms): 127 s on one shared H100.", "single points on a second search's paths with the learned potential PET-MAD and D3(BJ) (149 atoms): 509 s on 4 vCPUs (AMD EPYC).", "r²SCAN+rVV10 relaxation in VASP, with the learned potential PET-MAD choosing the steps, 13 runs (142 to 149 atoms): 491 to 2,085 s each on 32 vCPUs (AMD EPYC).", "r²SCAN+rVV10 single point in VASP, after a rough start in RPBE, 19 runs (142 to 149 atoms): 364 to 737 s each on 32 vCPUs (AMD EPYC, Intel Xeon).", "r²SCAN+rVV10 relaxation of a molecule in VASP, with the learned potential PET-MAD choosing the steps, 7 runs (2 to 4 atoms): 57 to 123 s each on 8 vCPUs (AMD EPYC, Intel Xeon).", "r²SCAN+rVV10 single point of a molecule in VASP, after a rough start in RPBE, 7 runs (2 to 4 atoms): 70 to 98 s each on 8 vCPUs (AMD EPYC, Intel Xeon).", "r²SCAN+rVV10 search for saddles and their ends in VASP, with the learned potential PET-MAD choosing the steps (149 atoms): 23,174 s on 32 vCPUs (Intel Xeon).", "search for the lowest product with the learned potential PET-MAD and D3(BJ), 2 runs (146 to 149 atoms): 315 to 510 s each on 16 vCPUs (AMD EPYC, Intel Xeon).", "first guesses at the step's saddles with the learned potential PET-MAD and D3(BJ) (146 atoms): 510 s on 16 vCPUs (Intel Xeon).", "relaxations with a learned potential, and not DFT (142 atoms): 11 s on one shared H100.", "relaxations with the learned potential PET-MAD and D3(BJ) (142 atoms): 44 s on 8 vCPUs (Intel Xeon).", "rev-vdW-DF2 single point in VASP, after a rough start in RPBE, 11 runs (142 to 149 atoms): 281 to 488 s each on 16 vCPUs (AMD EPYC, Intel Xeon).", "RPBE single point in VASP, after a rough start in RPBE, 11 runs (142 to 149 atoms): 261 to 598 s each on 16 vCPUs (AMD EPYC, Intel Xeon).", "HSE06-D3(BJ) single point in VASP, after a rough start in RPBE, 11 runs (142 to 149 atoms): 586 to 1,222 s each on 32 vCPUs (AMD EPYC, Intel Xeon).", "rev-vdW-DF2 single point of a molecule in VASP, after a rough start in RPBE, 6 runs (2 to 4 atoms): 32 to 48 s each on 8 vCPUs (AMD EPYC, Intel Xeon).", "RPBE single point of a molecule in VASP, after a rough start in RPBE, 6 runs (2 to 4 atoms): 12 to 26 s each on 8 vCPUs (AMD EPYC, Intel Xeon).", "HSE06-D3(BJ) single point of a molecule in VASP, after a rough start in RPBE, 6 runs (2 to 4 atoms): 19 to 37 s each on 8 vCPUs (AMD EPYC, Intel Xeon).", "r²SCAN+rVV10 force constants by finite differences in VASP, 10 runs (142 to 149 atoms): 3,788 to 11,982 s each on 32 vCPUs (AMD EPYC, Intel Xeon).", "r²SCAN+rVV10 force constants by finite differences in VASP, 6 runs (2 to 4 atoms): 359 to 623 s each on 8 vCPUs (AMD EPYC, Intel Xeon).", "r²SCAN+rVV10 search for a saddle and its ends in VASP, with the learned potential PET-MAD choosing the steps (149 atoms): 7,217 s on 32 vCPUs (AMD EPYC)."]}